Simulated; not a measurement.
{"material": "Hf0.5Zr0.5O2 with La on 6.25% of the cation sites and compensating vacancies on 1.56% of the O sites, as a (111) film at +3% biaxial strain", "series": ["Hf0.5Zr0.5O2 with 2 X on cation sites and 1 anion vacancy, in a cell of 32 formula units, as a (111) film at +3% strain: the element X changes", "Hf0.5Zr0.5O2 with 2 La on cation sites and 1 anion vacancy, in a cell of 32 formula units, as a (111) film: the strain changes", "Fluorite oxides with 2 La on cation sites and 1 anion vacancy, in a cell of 32 formula units, as a (111) film at +3% strain: the host changes"], "method": "Plane-wave PAW DFT in our DFT code, with static nuclei, in a neutral periodic cell of 32 formula units, Hf15Zr15La2O63. Structures were searched with the learned potential PET-MAD, which also proposed the steps, and relaxed on r²SCAN+rVV10's forces at the k-point (¼, ¼, ¼). Values in r²SCAN, PBEsol and LDA are each relaxed again in that functional, on its own lattice, and HSE06's are single points on the r²SCAN+rVV10 structures. Energies, gaps and charges are taken on four k-points that include Γ, after a search for lower electronic states, which also tries spin in the main method, and in the others if the gap is narrow. A gap is between the last filled and the first empty level there, a defect's included. The smooth cutoff is centred at 570 eV, or 510 eV in HSE06. The film is a bulk cell with no surfaces, whose plane is held at this strain from the same composition's stress-free polar phase (positive is tensile). It can stretch and shear out of that plane. The polar phase's long axis is a, its polar and spacer layers alternate along b, and its polar axis is c. Space groups are those of the pure oxides. The starting state was tested for a plateau by relaxing its atoms further, towards 0.001 eV/Å, and then its cell if they moved, and any fall of over 0.5 meV per formula unit was kept. The reversed states and any minimum on a route weren't tested so. The cations are in one fixed quasi-random arrangement. Coordinations are Hoppe's effective ones, with their weighted bond lengths. The dopants' and vacancies' sites aren't searched again in the reversed state, so it can differ in energy. Uniform reversal is a climbing elastic band on which the rows of anions along c are held in step, as is the ions' net shift along a and b. The atoms are otherwise free. A barrier is its top over the starting state. That top wasn't tested for a second unstable direction, so a lower way may lie beside it. The polarisation is half the charge that a reversal moves along c, by Berry phases. Those phases, and the images' and the reversed state's energies, are at (¼, ¼, ¼). The steepest slope is the field along c at which the band's own path would run downhill throughout. Nothing is relaxed in a field, so it only estimates the intrinsic coercive field. Real films switch by nuclei and moving walls, at lower fields. The free path holds no atoms, and its barrier depends on the cell's size. It was searched with PET-MAD, on which its way between the saddles rests. The other methods have only the saddle that is highest in the main one.", "known_errors": ["The checks against measurements give mean differences, for r²SCAN+rVV10 unless another method is named. Our marks were set beforehand. A value's is in brackets, and changes between compositions or stresses have to be within 50% of their size, with 80% going the right way.", "The polarisation by the tetragonal route, against spontaneous ones inferred from Y-doped HfO2 films: 12% off on 3 values (mark 20%). This met our marks.", "That polarisation, against √3 times the remanent one of (111) HfO2 films with Ce, Y or Zr: 2.1 times as large on 5 values (mark 20%); the changes are 46% off; 2 of 2 go the right way. This missed our marks. A remanent value counts only the part of a film that is polar and switches.", "The steepest slope of a uniform reversal's energy against its polarisation, on the route where it's least, against the coercive fields along c of (111) HfO2 films with Ce, Y or Zr: 7.7 times as large on 5 values (mark 50%). This missed our marks. Films switch by nuclei and moving walls.", "Barriers have no measured values. Other dopants weren't checked, nor the effects of vacancies or strain.", "VASP's r²SCAN+rVV10 differs by 4% on 22 barriers (of 74 meV per formula unit on average).", "In undoped crystals, on 24 barriers (of 106 meV per formula unit on average), the differences from the RPA are 5% for r²SCAN+rVV10, 7% for r²SCAN, 5% for PBEsol, 9% for LDA and 12% for HSE06.", "The free path is searched twice, the second time harder, and the lower sound one is kept. ", "Our DFT code warns that the Berry phases' mesh is coarse, but 2×2×4 k-points changed 15 polarisations by 0.3% at most.", "Another quasi-random arrangement of the dopants changed 48 uniform barriers by 11% on average, and 37 meV per formula unit at most."], "doubts": ["Some of these results are doubtful; see the notes after them."], "starting_state": {"r²SCAN+rVV10": {"a_b_c_A": [5.345, 5.134, 5.153], "angles_deg": [92.2, 92.2, 92.0], "volume_per_cation_site_A3": 35.27, "by_element": {"La": {"coordination": 6.6, "bond_A": 2.42, "bader_charge_e": 2.15}, "Hf": {"coordination": 6.5, "bond_A": 2.141, "bader_charge_e": 2.73}, "Zr": {"coordination": 6.2, "bond_A": 2.144, "bader_charge_e": 2.68}, "O": {"coordination": 3.2, "bond_A": 2.15, "bader_charge_e": -1.36}}, "mean_anion_shifts_from_fluorite_A": {"tetragonal_along_a": 0.367, "polar_along_c": 0.233, "antipolar_along_c": 0.243}, "mean_stress_in_the_plane_GPa": 7.8}, "gap_eV": {"r²SCAN+rVV10": 3.99, "HSE06": 5.06}}, "uniform_reversal": {"by the tetragonal structure": {"motion": "The threefold oxygens go back through their fluorite sites, and the same layers end polar.", "no_band_to_a_reversed_state": "In r²SCAN+rVV10 the reversed state relaxed to a structure nearer to the tetragonal phase. It ended 0.33 Å rms from the pure tetragonal phase, with 1 atom over 0.7 Å from its sites, and 26% of the way to the polar phase.", "HSE06_along_the_band": {"about": "The r²SCAN+rVV10 top is image 2, where the start is 0. HSE06 was run on each inner image whose r²SCAN+rVV10 energy over the start is positive and exceeds 80% of HSE06's at that top, and its highest counts as its top. Its own path wasn't relaxed.", "energy_by_image_meV_per_formula_unit": {"1": -0.1, "2": -0.2, "3": -3.1}}, "r²SCAN+rVV10": {"tetragonal_minimum": "a distorted one, in which only 15% of the Hf and Zr that could have eight bonds keep them", "anions'_mean_travel_against_the_cations_A": 0.264, "effective_charge_of_an_anion_over_that_travel_e": -1.96, "images": {"charge_switched_uC_per_cm2": [0.0, 7.7, 16.1, 24.3, 32.5, 40.8, 46.3], "energy_meV_per_formula_unit": [0.0, 3.7, 6.4, 4.6, -0.7, -9.3, -13.4], "largest_force_left_eV_per_A": 0.04}}, "top": {"r²SCAN+rVV10": {"a_b_c_A": [5.327, 5.146, 5.156], "angles_deg": [92.0, 92.4, 92.0], "volume_per_cation_site_A3": 35.26, "by_element": {"La": {"coordination": 6.7, "bond_A": 2.419, "bader_charge_e": 2.15}, "Hf": {"coordination": 6.3, "bond_A": 2.126, "bader_charge_e": 2.73}, "Zr": {"coordination": 6.0, "bond_A": 2.129, "bader_charge_e": 2.68}, "O": {"coordination": 3.1, "bond_A": 2.137, "bader_charge_e": -1.36}}, "mean_anion_shifts_from_fluorite_A": {"tetragonal_along_a": 0.364, "polar_along_c": 0.142, "antipolar_along_c": 0.183}, "mean_stress_in_the_plane_GPa": 4.5}, "gap_eV": {"r²SCAN+rVV10": 4.02, "HSE06": 5.09}}}, "with the layers changing roles": {"motion": "The spacer layers turn polar as the polar ones turn into spacers. Halfway is the Pbcn structure, or the tetragonal one where the antipolar shift vanishes.", "no_band_to_a_reversed_state": "In r²SCAN+rVV10 the reversed state relaxed to a structure nearer to the tetragonal phase. It ended 0.33 Å rms from the pure tetragonal phase, with 1 atom over 0.7 Å from its sites, and 26% of the way to the polar phase."}, "across the cation planes": {"motion": "The threefold oxygens go on through a plane of cations, by the Pbcm structure. That moves charge the opposite way to the other two routes.", "barrier_meV_per_formula_unit": {"r²SCAN+rVV10": 153.1, "r²SCAN": 169.6, "PBEsol": 153.7, "LDA": 152.9, "HSE06": 180.0}, "polarisation_uC_per_cm2": {"r²SCAN+rVV10": 72.9, "r²SCAN": 79.6, "PBEsol": 74.0, "LDA": 72.7}, "steepest_slope_as_a_field_there_and_back_MV_per_cm": {"r²SCAN+rVV10": [17.9, 16.3], "r²SCAN": [14.1, 17.1], "PBEsol": [17.9, 16.7], "LDA": [19.7, 18.4]}, "reversed_state's_energy_meV_per_formula_unit": {"r²SCAN+rVV10": -2.2, "r²SCAN": 3.1, "PBEsol": -3.7, "LDA": -5.2}, "r²SCAN+rVV10": {"polarisation_normal_to_the_film_uC_per_cm2": 41.0, "anions'_mean_travel_against_the_cations_A": 0.802, "effective_charge_of_an_anion_over_that_travel_e": -2.03, "images": {"charge_switched_uC_per_cm2": [0.0, 9.3, 21.0, 34.7, 51.7, 71.3, 91.0, 108.8, 124.0, 136.5, 145.9], "energy_meV_per_formula_unit": [0.0, 8.5, 44.0, 95.1, 136.1, 152.8, 136.3, 95.7, 43.2, 7.2, -2.2], "largest_force_left_eV_per_A": 0.06}}, "top": {"r²SCAN+rVV10": {"a_b_c_A": [5.375, 5.075, 5.117], "angles_deg": [93.3, 92.3, 92.3], "volume_per_cation_site_A3": 34.78, "by_element": {"La": {"coordination": 6.5, "bond_A": 2.444, "bader_charge_e": 2.15}, "Hf": {"coordination": 6.1, "bond_A": 2.128, "bader_charge_e": 2.71}, "Zr": {"coordination": 5.9, "bond_A": 2.14, "bader_charge_e": 2.67}, "O": {"coordination": 3.0, "bond_A": 2.131, "bader_charge_e": -1.35}}, "mean_anion_shifts_from_fluorite_A": {"tetragonal_along_a": 0.336, "polar_along_c": 0.621, "antipolar_along_c": 0.616}, "mean_stress_in_the_plane_GPa": 9.3}, "gap_eV": {"r²SCAN+rVV10": 4.09, "HSE06": 5.13}}}}, "lowest_free_path_found": {"search": "PET-MAD relaxed 2 paths, towards 1 reversed state. The one that was kept, by its r²SCAN+rVV10 top, began as the route across the cation planes, taken by single rows of oxygen. It has 8 high summits in PET-MAD, of which r²SCAN+rVV10 refined 2.", "barrier_meV_per_formula_unit": {"r²SCAN+rVV10": 30.2, "r²SCAN": 38.0, "PBEsol": 27.1, "LDA": 25.6, "HSE06": 36.8}, "PET-MAD": {"deepest_well_on_the_way_under_both_polar_states_meV_per_formula_unit": 7}, "r²SCAN+rVV10": {"barrier_eV_per_cell": 0.97, "barrier_over_the_lowest_uniform_one": 0.2, "rows_of_oxygen_at_the_top": {"under a fifth of the way": 0, "on their way": 1, "over four fifths of the way": 7}}, "top": {"r²SCAN+rVV10": {"a_b_c_A": [5.357, 5.101, 5.146], "angles_deg": [92.6, 92.2, 92.2], "volume_per_cation_site_A3": 35.06, "by_element": {"La": {"coordination": 6.4, "bond_A": 2.402, "bader_charge_e": 2.14}, "Hf": {"coordination": 6.4, "bond_A": 2.137, "bader_charge_e": 2.72}, "Zr": {"coordination": 6.5, "bond_A": 2.155, "bader_charge_e": 2.68}, "O": {"coordination": 3.3, "bond_A": 2.152, "bader_charge_e": -1.35}}, "mean_anion_shifts_from_fluorite_A": {"tetragonal_along_a": 0.258, "polar_along_c": 0.934, "antipolar_along_c": 0.925}, "mean_stress_in_the_plane_GPa": 7.4}, "gap_eV": {"r²SCAN+rVV10": 3.94, "HSE06": 5.01}}}, "changes": {"from": "Hf0.5Zr0.5O2 with La on 6.25% of the cation sites and compensating vacancies on 1.56% of the O sites, as a (111) film at 0% biaxial strain", "the barrier to uniform reversal across the cation planes, in meV per formula unit": {"r²SCAN+rVV10": 15.8, "r²SCAN": 21.9, "PBEsol": 15.3, "LDA": 15.9, "HSE06": 16.2, "methods_agree_on_the_sign": "yes"}, "the barrier on the lowest free path found, in meV per formula unit": {"r²SCAN+rVV10": -10.5, "r²SCAN": -8.6, "PBEsol": -15.2, "LDA": -14.8, "HSE06": -16.3, "methods_agree_on_the_sign": "yes"}, "the polarisation that reverses across the cation planes, in μC/cm²": {"r²SCAN+rVV10": 7.5, "r²SCAN": 12.9, "PBEsol": 8.3, "LDA": 7.3, "methods_agree_on_the_sign": "yes"}}, "r²SCAN+rVV10_structure_at_the_top_across_the_cation_planes": {"cell_A": [[10.742, -0.291, -0.294], [-0.137, 10.145, -0.294], [-0.137, -0.291, 10.229]], "fractional_positions": {"La": "0.0035 0.0003 0.9739; 0.2459 0.4883 0.2228", "Hf": "0.0152 0.0144 0.4703; 0.9834 0.2351 0.7208; 0.0187 0.5141 0.4652; 0.9891 0.7322 0.2248; 0.2648 0.2400 0.4902; 0.2661 0.7447 0.4876; 0.4950 0.2371 0.2297; 0.4922 0.2256 0.7218; 0.5087 0.5193 0.9842; 0.5162 0.5153 0.4647; 0.4878 0.7408 0.2366; 0.7354 0.0136 0.7185; 0.7606 0.2408 0.9866; 0.7689 0.2473 0.4810; 0.7628 0.7293 0.9798", "Zr": "0.9773 0.2441 0.2434; 0.0096 0.5184 0.9669; 0.9825 0.7314 0.7309; 0.2401 0.0094 0.2175; 0.2314 0.0046 0.7131; 0.2563 0.2337 0.9736; 0.2330 0.5034 0.7122; 0.2651 0.7381 0.9744; 0.5184 0.0074 0.9685; 0.5143 0.0122 0.4641; 0.4845 0.7378 0.7324; 0.7365 0.0051 0.2191; 0.7358 0.5118 0.2313; 0.7283 0.5053 0.7027; 0.7683 0.7463 0.4840", "O": "0.1379 0.1794 0.1132; 0.1301 0.1487 0.3535; 0.1193 0.1483 0.5997; 0.1245 0.1490 0.8388; 0.0422 0.4293 0.2549; 0.1889 0.4189 0.4783; 0.0563 0.4165 0.7097; 0.1779 0.4124 0.9543; 0.1220 0.6459 0.0998; 0.1242 0.6621 0.3572; 0.1255 0.6460 0.6012; 0.1273 0.6452 0.8464; 0.0635 0.9173 0.2102; 0.1909 0.9256 0.4871; 0.0627 0.9122 0.7182; 0.2112 0.9215 0.9803; 0.3788 0.1048 0.1034; 0.3749 0.1078 0.3503; 0.3818 0.1017 0.5962; 0.3777 0.1133 0.8511; 0.4118 0.3441 0.4072; 0.3162 0.3236 0.6935; 0.4069 0.3536 0.0534; 0.3831 0.6253 0.0994; 0.3845 0.6193 0.3579; 0.3766 0.5995 0.5982; 0.3730 0.5869 0.8498; 0.3195 0.8394 0.2449; 0.4423 0.8364 0.4938; 0.3081 0.8261 0.7184; 0.4458 0.8236 0.9502; 0.6214 0.1511 0.0995; 0.6274 0.1525 0.3481; 0.6247 0.1437 0.5966; 0.6241 0.1474 0.8491; 0.5573 0.4303 0.2401; 0.6896 0.4253 0.4747; 0.5539 0.4060 0.6821; 0.6605 0.4045 0.9731; 0.6236 0.6489 0.1010; 0.6291 0.6542 0.3509; 0.6239 0.6531 0.5985; 0.6219 0.6356 0.8476; 0.5575 0.9223 0.2072; 0.6872 0.9208 0.4610; 0.5635 0.9211 0.7315; 0.6999 0.9181 0.9789; 0.8632 0.1165 0.1088; 0.8750 0.0979 0.3525; 0.8768 0.0956 0.5963; 0.8594 0.1254 0.8435; 0.7999 0.3310 0.2437; 0.9437 0.3255 0.4685; 0.8086 0.3275 0.6907; 0.9276 0.3426 0.9957; 0.8686 0.5942 0.1036; 0.8747 0.6102 0.3545; 0.8769 0.6007 0.5981; 0.8620 0.5845 0.8449; 0.8174 0.8308 0.2173; 0.9403 0.8350 0.4839; 0.8130 0.8355 0.7265; 0.9456 0.7855 0.9707"}}, "notes_on_the_results": {"doubts": ["On the route by the tetragonal structure none of HSE06's inner points lies above the start, so it's given no barrier."]}, "run_times": ["tighter r²SCAN+rVV10 relaxations of the phases in our DFT code, 6 runs (95 atoms): 77 to 570 s each on 8 vCPUs (Intel Xeon).", "one route's r²SCAN+rVV10 relaxations and elastic bands in our DFT code, with starts and steps from PET-MAD, 3 runs (95 atoms): 356 to 2,206 s each on 8 vCPUs (AMD EPYC, Intel Xeon).", "a search for paths with PET-MAD, and its r²SCAN+rVV10 saddles in our DFT code, 2 runs (95 atoms): 718 to 851 s each on 16 vCPUs (AMD EPYC, Intel Xeon).", "r²SCAN+rVV10 single points in our DFT code, with a search for lower electronic states and Bader charges (95 atoms): 2,362 s on 8 vCPUs (Intel Xeon).", "the phases, bands and saddle relaxed again in r²SCAN, in our DFT code, with steps from PET-MAD (95 atoms): 1,758 s on 8 vCPUs (Intel Xeon).", "tighter r²SCAN relaxations of the phases in our DFT code (95 atoms): 391 s on 8 vCPUs (AMD EPYC).", "r²SCAN single points in our DFT code, with a search for lower electronic states (95 atoms): 941 s on 8 vCPUs (Intel Xeon).", "the phases, bands and saddle relaxed again in PBEsol, in our DFT code, with steps from PET-MAD (95 atoms): 1,131 s on 8 vCPUs (Intel Xeon).", "tighter PBEsol relaxations of the phases in our DFT code (95 atoms): 245 s on 8 vCPUs (AMD EPYC).", "PBEsol single points in our DFT code, with a search for lower electronic states (95 atoms): 210 s on 8 vCPUs (AMD EPYC).", "the phases, bands and saddle relaxed again in LDA, in our DFT code, with steps from PET-MAD (95 atoms): 2,172 s on 8 vCPUs (Intel Xeon).", "tighter LDA relaxations of the phases in our DFT code (95 atoms): 225 s on 8 vCPUs (Intel Xeon).", "LDA single points in our DFT code, with a search for lower electronic states (95 atoms): 258 s on 8 vCPUs (Intel Xeon).", "HSE06 single points in our DFT code, with a search for lower electronic states (95 atoms): 3,103 s on 16 vCPUs (AMD EPYC).", "r²SCAN+rVV10 single points in our DFT code, with a search for lower electronic states and Berry phases (95 atoms): 2,286 s on 8 vCPUs (Intel Xeon).", "r²SCAN single points in our DFT code, with a search for lower electronic states and Berry phases (95 atoms): 1,926 s on 8 vCPUs (Intel Xeon).", "PBEsol single points in our DFT code, with a search for lower electronic states and Berry phases (95 atoms): 159 s on 8 vCPUs (AMD EPYC).", "LDA single points in our DFT code, with a search for lower electronic states and Berry phases (95 atoms): 186 s on 8 vCPUs (AMD EPYC).", "HSE06 single points in our DFT code, with a search for lower electronic states (95 atoms): 38 s on one H100."]}